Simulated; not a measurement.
{"formula": "AuVO4", "space_group": "Cc", "property": "Mössbauer parameters", "of": {"nucleus": "197Au"}, "method": {"name": "r²SCAN+rVV10", "program": "dft", "known_error": "Those of linear gold(I) were 11 to 38% too small, and those of square-planar gold(III) up to 1.9 mm/s off, most of all where the measured one is near zero."}, "notes": ["Spin–orbit coupling is left out, which can move the gradients at and beside Au. In our tests it moved some heavy elements' by next to nothing, and Bi's in Bi₂Se₃ by over half.", "The remaining notes are on the crystal's structure and ground state.", "In our tests on compounds of Rh, Ir, Pd, Pt or Au with oxygen or a halogen, the gap in r²SCAN+rVV10 was typically 30 to 50% narrower than HSE06's, which may itself be too wide.", "With spin–orbit coupling a gap in r²SCAN+rVV10 is usually too narrow, so it needn't be nearer the real one than the gap without."], "structure": {"cell": {"a": 5.726, "b": 10.612, "c": 6.182, "beta": 106.97}, "sites": [["Au", "4a", 0, 0.1321, 0], ["V", "4a", 0.0937, 0.3377, 0.6253], ["O", "4a", 0.1041, 0.1894, 0.7401], ["O", "4a", 0.147, 0.3222, 0.3639], ["O", "4a", 0.3435, 0.0819, 0.1454], ["O", "4a", 0.3622, 0.4174, 0.7546]], "relaxed_in": "r²SCAN+rVV10", "starting_structure": "a calculated one from the Alexandria database"}, "values": {"sites": {"Au": {"isomer_shift_mm_per_s": null, "quadrupole_splitting_mm_per_s": -1.15, "Vzz_1e21_V_per_m2": -9.87, "asymmetry": 0.77, "Vzz_axis": "at 78° to its shortest bond (to O)"}}}, "ground_state": {"method": "r²SCAN+rVV10", "program": "dft", "energy_above_hull_meV_per_atom": 137, "magnetic_order": "none"}, "notes_on_the_results": {"notes": ["The parameters are for atoms at rest. Velocities are for the γ ray of 77.3 keV. The splitting has the sign of eQVzz, for the ground level's tabulated quadrupole moment Q of +547 mb (Stone, IAEA, INDC(NDS)-0833, 2021).", "At Au the isomer shift comes out as −0.14 mm/s.", "By Löwdin's projections in the DFT code, Au's d orbitals hold 8.96 electrons, and dxy + dx²−y² − (dxz + dyz)/2 − dz² is −0.69, with z along the axis of Vzz. These counts move charge from anions to cations, so they compare only between sites with like neighbours, and to about 0.03 electron. A positive imbalance makes Vzz more positive, but uneven p orbitals, which aren't counted, often outweigh it.", "The isomer shift is against a source in Pt, from the density at the nucleus by a straight line that is fitted to the measured shifts of 12 sites. It misses those by nearly a fifth of their range, so the shift isn't given as a value."]}, "run_times": {"this_property": ["r²SCAN+rVV10 single point with electric field gradients (12 atoms, 240 k-points): 98 s on 4 vCPUs (Intel Xeon).", "r²SCAN+rVV10 single point (12 atoms, 240 k-points): 18 s on 16 vCPUs (AMD EPYC).", "Together these used 11 vCPU-minutes."]}}